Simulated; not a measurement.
{"formula": "Sr2Ir2InSn3", "space_group": "Cm", "property": "relaxed structure and formation energy", "method": {"name": "r²SCAN", "program": "dft", "known_error": "On alloys and other crystals with few anions or none in our tests, it missed measured formation enthalpies by 0.05 eV per atom and volumes by 1.5% on average. Its competing phases and elements may have used one too. Put on one zero, their energies agreed within 0.13 meV per atom in nine of ten, but about one magnetic run in fifty ended in another state."}, "notes": ["A learned potential took the relaxation's first steps, and DFT finished it. No distortion of lower symmetry was looked for, except any that an order of spins or orbitals brings, so the crystal may be unstable against one.", "The values with spin–orbit coupling rest on a further run, with no atom moved. All the others leave it out.", "The hull is built from a list of measured and predicted phases of these elements, in the same method. Most of those were relaxed by a learned potential and then loosely by DFT, which in a few left the potential's cell as it was.", "In our tests the cohesive energies of 22 transition metals missed by 0.4 eV per atom on average, and a compound carries its elements' errors in proportion.", "The states at the Fermi level are averaged over about 0.1 eV.", "A label such as Sr1 counts that element's sites, in the structure's order.", "The formation energy is relative to fcc Sr (ferromagnetic in r²SCAN, unlike the real metal; the moments lower that metal by about 8 meV per Sr atom), fcc Ir, tetragonal In and grey Sn.", "Our list of phases has no other structure of this formula, so none was compared.", "r²SCAN puts grey tin, the reference for Sn, about 0.1 eV per atom too far below white tin, the metal (against the real difference in Mehl et al., arXiv:2010.07168). So a metal's formation energy can be about 0.1 eV too high for each Sn atom, as our fit to measured intermetallics also finds, with a wide scatter. That changes its energy above the hull only where elemental Sn is a competing phase."], "values": {"formation_energy_eV_per_atom": -0.593, "energy_above_hull_meV_per_atom": 0, "cohesive_energy_eV_per_atom": 4.35, "band_gap_eV": 0.0, "states_at_fermi_level_per_eV_per_atom": 0.44, "unenhanced_sommerfeld_coefficient_mJ_per_K2_per_mol_of_atoms": 1.03, "density_g_per_cm3": 8.8, "volume_Å3_per_atom": 24.3, "magnetic_order": "none", "formation_energy_with_spin_orbit_eV_per_atom": -0.586, "band_gap_with_spin_orbit_eV": 0.0, "states_at_fermi_level_with_spin_orbit_per_eV_per_atom": 0.43, "dimensions_of_bonding": 3, "is_polar": true, "nearest_neighbours_Å": {"Ir–Sn": 2.72, "Ir–In": 2.78, "Sr–Ir": 3.17}, "neighbours": {"Sr1": "3 Ir (1 at 3.17 and 2 at 3.40 Å), 2 In at 3.37 Å, 8 Sn at 3.37 to 3.70 Å and 2 Sr at 4.07 and 4.08 Å", "Sr2": "3 Ir (1 at 3.19 and 2 at 3.38 Å), 7 Sn at 3.37 to 3.66 Å, 3 In (2 at 3.63 and 1 at 3.65 Å) and 2 Sr at 4.07 and 4.08 Å", "Ir1": "5 Sn (3 at 2.74 and 2 at 2.78 Å), 1 In at 2.78 Å and 3 Sr (1 at 3.17 and 2 at 3.40 Å)", "Ir2": "4 Sn (2 at 2.72, 1 at 2.73 and 1 at 2.74 Å), 2 In at 2.81 Å and 3 Sr (1 at 3.19 and 2 at 3.38 Å)", "In": "3 Ir (1 at 2.78 and 2 at 2.81 Å), 3 Sn (1 at 3.04 and 2 at 3.17 Å) and 5 Sr (2 at 3.37, 2 at 3.63 and 1 at 3.65 Å)", "Sn1": "3 Ir (2 at 2.72 and 1 at 2.74 Å), 1 In at 3.04 Å, 2 Sn at 3.21 Å and 5 Sr (2 at 3.37, 1 at 3.59 and 2 at 3.66 Å)", "Sn2": "3 Ir (1 at 2.73 and 2 at 2.74 Å), 3 Sn (1 at 3.05 and 2 at 3.21 Å) and 5 Sr (2 at 3.37, 1 at 3.61 and 2 at 3.63 Å)", "Sn3": "3 Ir (1 at 2.74 and 2 at 2.78 Å), 1 Sn at 3.05 Å, 2 In at 3.17 Å and 5 Sr (2 at 3.38, 1 at 3.59 and 2 at 3.70 Å) [1 more In at 3.69 Å]"}, "lowest_mixture_of_other_formulas": [{"formula": "SrIrSn2", "space_group": "Cmcm", "share_of_atoms": 0.667, "formation_energy_eV_per_atom": -0.606, "structure_is_by_analogy": true}, {"formula": "Sr2Ir2In3Sn", "space_group": "Cm", "share_of_atoms": 0.333, "formation_energy_eV_per_atom": -0.551, "structure_is_from": "OQMD"}], "energy_above_that_mixture_meV_per_atom": -5}, "structure": {"cell": {"a": 11.527, "b": 4.398, "c": 7.669, "beta": 90.37}, "sites": [["Sr", "2a", 0, 0, 0], ["Sr", "2a", 0.1208, 0, 0.5019], ["Ir", "2a", 0.2754, 0, 0.9976], ["Ir", "2a", 0.8438, 0, 0.509], ["In", "2a", 0.4073, 0, 0.3021], ["Sn", "2a", 0.4042, 0, 0.698], ["Sn", "2a", 0.7142, 0, 0.8052], ["Sn", "2a", 0.7203, 0, 0.2029]], "relaxed_in": "r²SCAN", "before_relaxation": {"source": "a calculated one from the Open Quantum Materials Database", "space_group": "Cm", "cell": {"a": 11.401, "b": 4.435, "c": 7.747, "beta": 90.4}, "sites": [["Sr", "2a", 0, 0, 0], ["Sr", "2a", 0.1268, 0, 0.5009], ["Ir", "2a", 0.2773, 0, 0.9972], ["Ir", "2a", 0.848, 0, 0.5088], ["In", "2a", 0.4137, 0, 0.3013], ["Sn", "2a", 0.4107, 0, 0.6986], ["Sn", "2a", 0.714, 0, 0.804], ["Sn", "2a", 0.7199, 0, 0.2029]]}}, "notes_on_the_results": {"notes": ["The relaxed crystal is itself among the listed phases, one from OQMD.", "No lower state came from starting with parallel or opposed spins."]}, "run_times": {"relaxation_and_ground_state": ["The learned potential PET-MAD, first guess at the structure, which DFT may not use (8 atoms): 14 s on 4 vCPUs (Intel Xeon).", "r²SCAN single point, 7 runs (8 atoms): from 17 s (192 k-points, light settings) to 30 s (162 k-points, spin-polarised, light settings) on 4 vCPUs (AMD EPYC), summing to 2.7 min.", "r²SCAN single point, 5 runs: from 17 s (8 atoms, 540 k-points) to 27 s (16 atoms, 96 k-points, spin-polarised, light settings) on 16 vCPUs (AMD EPYC), summing to 1.7 min.", "r²SCAN relaxation, 2 runs (8 atoms): 22 s (225 k-points, 7 steps) and 29 s (540 k-points, 4 steps) on 16 vCPUs (AMD EPYC).", "r²SCAN single point with band energies (8 atoms, 240 k-points, bands at 315 k-points): 24 s on 16 vCPUs (AMD EPYC).", "r²SCAN single point with density of states (8 atoms, 108 k-points, 864-point k-mesh for the density of states): 16 s on 16 vCPUs (AMD EPYC).", "r²SCAN+SOC single point with density of states (8 atoms, 108 k-points, 864-point k-mesh for the density of states): 60 s on 16 vCPUs (AMD EPYC).", "Together these used 79 vCPU-minutes."]}}